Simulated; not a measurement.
{"formula": "AgBS2", "space_group": "C2/c", "property": "surface energy and band edges", "of": {"face": "(0 1 0)", "termination": "2 S, with Ag at 0.29 Å beneath it as cut"}, "method": {"name": "r²SCAN+rVV10 on a slab, with HSE06 for the band edges that are marked so", "program": "dft", "known_error": "In our tests on ten faces, ionisation energies were on average 0.4 eV off in HSE06 and 0.8 in r²SCAN, and up to 1.1 and 1.7 too low (MgO), and seven faces' affinities 0.3 and 0.4 eV off on average, and up to 0.9 and 1.2; the surface energy is untested."}, "notes": ["The cut breaks 11.6 Ag–S (3.01 Å) bonds per nm², for the two new faces together.", "The slab is bare and stoichiometric. A learned potential (PET-OMat) chose its cut and starting positions, from which r²SCAN+rVV10 relaxed it, with its middle held. A reconstruction may have been missed.", "The remaining notes are on the crystal's structure and ground state.", "r²SCAN+rVV10 puts Cu's and Ag's filled d levels too high, so such a compound's gap is typically 0.6 to 1.1 eV too narrow, and can close."], "caution": "The crystal's structure or ground state is in some doubt; see the notes after the results.", "values": {"surface_energy_J_per_m2": 0.25, "ionisation_energy_eV": 5.54, "electron_affinity_eV": 3.88, "ionisation_energy_hse06_eV": 5.94, "electron_affinity_hse06_eV": 3.54, "gap_at_face_eV": 1.66, "tensile_surface_stress_averaged_over_directions_N_per_m": 0.5, "outer_atoms_move_out_from_slab_middle_A": {"S": 0.05}}, "structure": {"cell": {"a": 7.74, "b": 8.542, "c": 5.174, "beta": 120.53}, "sites": [["Ag", "4e", 0, 0.086, 0.25], ["B", "4e", 0, 0.4944, 0.25], ["S", "8f", 0.1495, 0.3806, 0.6196]], "relaxed_in": "r²SCAN+rVV10", "starting_structure": "a calculated one from the Alexandria database", "slab": {"atoms": 40, "thickness_A": 21.4, "surface_cell": {"a": 5.17, "b": 6.78, "gamma": 100.6}}}, "ground_state": {"method": "r²SCAN+rVV10", "program": "dft", "energy_above_hull_meV_per_atom": 58, "magnetic_order": "none"}, "notes_on_the_results": {"notes": ["The remaining notes are on the crystal's structure and ground state.", "The crystal's relaxation moved far from the starting structure.", "The crystal's strongest bonds, judged by their lengths, formed layers before its relaxation, and now form a three-dimensional network.", "The crystal lies 58 meV per atom above another structure of this formula, one from our own calculations in space group Ima2."]}, "run_times": {"this_property": ["The learned potential PET-OMat, first guess at the structure, which DFT may not use (8 atoms): 14 s on 4 vCPUs (AMD EPYC).", "The learned potential PET-OMat, screening and relaxations of candidate slabs, 3 runs (at most 128 atoms): from 31 s (1 face) to 2.2 min (13 faces) on 16 vCPUs, summing to 4.1 min.", "r²SCAN+rVV10 relaxation in a fixed cell, 8 runs (cell with vacuum): from 12 s (40 atoms, 9 k-points, 4 steps) to 58 s (40 atoms, 9 k-points, 7 steps) on 16 vCPUs, summing to 3.7 min.", "r²SCAN+rVV10 single point, 7 runs: from 13 s (8 atoms, 72 k-points) to 37 s (24 atoms, 12 k-points, cell with vacuum) on 4 vCPUs (Intel Xeon), summing to 2.5 min.", "r²SCAN+rVV10 single point, 8 runs (cell with vacuum): from 6 s (24 atoms, 12 k-points) to 33 s (64 atoms, 9 k-points) on 16 vCPUs, summing to 2.3 min.", "r²SCAN+rVV10 single point with band energies, 4 runs (cell with vacuum): from 48 s (40 atoms, 12 k-points, bands at 29 k-points) to 93 s (64 atoms, 9 k-points, bands at 20 k-points) on 16 vCPUs (Intel Xeon), summing to 4.7 min.", "r²SCAN+rVV10 single point with band energies, 2 runs (8 atoms, bands at 1 k-point): 7 s (48 k-points) and 8 s (75 k-points) on 4 vCPUs (Intel Xeon).", "HSE06 single point with band energies (8 atoms, 75 k-points, bands at 4 k-points): 19 s on 16 vCPUs (Intel Xeon).", "HSE06 single point, 4 runs (cell with vacuum): from 30 s (24 atoms, 6 k-points) to 48 s (40 atoms, 4 k-points) on 16 vCPUs (Intel Xeon), summing to 2.4 min.", "Together these used 4.9 vCPU-hours.", "These runs were for 4 cuts of its faces together."]}}